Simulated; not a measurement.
{"formula": "Mo2(PO4)3", "space_group": "P-1", "property": "band gap", "method": {"name": "HSE06, without phonons or spin–orbit coupling", "program": "dft", "known_error": "In our one test on a magnet of a 4d or 5d metal HSE06's gap was about 2 eV wider than the measured one, and in 44 magnetic insulators of 3d metals it missed by 0.7 eV on average."}, "notes": ["HSE06's band edges were sought on its k-mesh, at points where the ground state's bands lie at or near their edges, and where its own levels pointed to a narrower gap. So a place that symmetry doesn't fix is usually taken from those bands, and is only rough.", "An atomic sphere holds only a third to three quarters of a 4d or 5d ion's spin.", "Coordinates of k are in the reciprocal axes of the conventional cell.", "The remaining notes are on the crystal's structure and ground state.", "The gap in r²SCAN+U may be too narrow, but a U on Mo or W can also open a gap in a crystal that is really a metal.", "r²SCAN+U can choose the wrong magnetic order, or give one to a crystal that really has none."], "caution": "Some of these results are doubtful; see the notes after them.", "structure": {"cell": {"a": 8.53, "b": 8.566, "c": 8.849, "alpha": 61.55, "beta": 61.86, "gamma": 60.67}, "sites": [["Mo", "2i", 0.1365, 0.1418, 0.0763], ["Mo", "2i", 0.361, 0.3588, 0.431], ["P", "2i", 0.0346, 0.7492, 0.2507], ["P", "2i", 0.2453, 0.539, 0.7455], ["P", "2i", 0.471, 0.0255, 0.2499], ["O", "2i", 0.0001, 0.1905, 0.9314], ["O", "2i", 0.0813, 0.9071, 0.2379], ["O", "2i", 0.0972, 0.7311, 0.7657], ["O", "2i", 0.1511, 0.2546, 0.5982], ["O", "2i", 0.1893, 0.3806, 0.9137], ["O", "2i", 0.1935, 0.5623, 0.2667], ["O", "2i", 0.248, 0.5297, 0.5759], ["O", "2i", 0.2847, 0.0965, 0.2055], ["O", "2i", 0.3671, 0.9913, 0.925], ["O", "2i", 0.4368, 0.5284, 0.7296], ["O", "2i", 0.462, 0.1771, 0.2999], ["O", "2i", 0.476, 0.8401, 0.401]], "relaxed_in": "r²SCAN+U (U = 2.7 eV on Mo)", "starting_structure": "a calculated one from the Alexandria database"}, "values": {"band_gap_eV": 1.68, "gap_type": "direct", "valence_top_at": "near k = (0.25, 0.66, 0.45)", "conduction_bottom_at": "near k = (0.25, 0.66, 0.45)", "least_direct_gap_eV": 1.68, "sizes_of_the_largest_moments_within_atomic_spheres_μB": {"Mo": 1.1}}, "ground_state": {"method": "r²SCAN+U", "program": "dft", "energy_above_hull_meV_per_atom": 14, "band_gap_eV": 1.46, "magnetic_order": "antiferromagnetic"}, "notes_on_the_results": {"notes": ["The valence bands are as high at the zone-boundary point k = (0.5, 0, 0.5), to within 0.01 eV.", "The conduction bands are as low at a point near k = (0.42, 0.23, 0.08), to within 0.01 eV.", "HSE06 can hold up moments and open a false gap in a compound of a 4d or 5d metal that is really a metal, as many ruthenates and molybdates are.", "The remaining notes are on the crystal's structure and ground state.", "Another structure of this formula, one from the Materials Project in space group P2_1/c, lies 14 meV per atom below the crystal."]}, "run_times": {"this_property": ["HSE06 single point with band energies, 2 runs (34 atoms, 3×3×3 k-mesh, bands at 13 k-points, spin-polarised): 2.1 to 2.6 min each on 32 vCPUs (AMD EPYC).", "PBEsol+U single point, 2 runs (34 atoms, 8 k-points, spin-polarised): 19 to 26 s each on 4 vCPUs (AMD EPYC).", "PBEsol+U search for the lowest filling of the orbitals (34 atoms, 8 k-points, spin-polarised, light settings): 2.2 min on 4 vCPUs (AMD EPYC).", "Together these used 2.7 vCPU-hours."]}}